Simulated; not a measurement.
{"material": "amorphous SiO₂/largely crystalline HfO₂ with an oxide layer of 50% La and 50% Tm", "family": "dipole layers between amorphous silica and largely crystalline hafnia", "design": {"dopant": "La", "codopant": "Tm", "share": 50}, "added_cations_1e14_per_cm2": {"La": 3.63, "Tm": 3.63}, "method": "Learned potentials made this structure. NEP89 quenched the two films, and PET-MAD relaxed them, and then, with every mass set to 25 u, melted the middle of the stack at 5000 K, held it at 3200 K for 4.5 ps, cooled it to 1400 K in 9 ps and then to 100 K, and relaxed it. r²SCAN in our DFT code at 500 eV (PAW, Γ point, dipole correction) then relaxed it for up to 12 steps, towards 0.12 eV/Å. Atoms tagged 0 stayed where the potentials put them, and those tagged 2 moved as one body. The undoped stacks' and crystalline oxides' values were calculated beforehand in our DFT code, with the same PAW files. A threshold shift is the vacuum step of a blank, which is the same stack with a layer of HfO₂, less this stack's. The learned potential is poor for open 4f shells, so it melted Lu in place of Tm, and only the DFT relaxation tells the two apart. There Tm is trivalent, with its 4f electrons held in the core, so their levels are left out of the gap.", "check_against_measurements": "This method missed its check: for six elements, differences between mean shifts were 0.32 V off, where 0.25 was allowed and predicting no change gives 0.44. That supports a large change's direction, and not its size. The other quantities are unchecked. No measured shift was compared for Tm.", "limits": "There is no silicon channel, gate metal or fixed charge, and the layer was put at the interface by hand. The potentials have no explicit long-range electrostatics. PET-MAD's energies favour large dipoles more than r²SCAN's do, so it probably exaggerates differences between layers. The slab's free faces can set its gap. The melt's height is fixed by an assumed volume for each oxide, which the added thickness mostly repeats.", "note": "This is one small glass. Its step scatters from glass to glass by 0.6 to 1.2 V, depending on the layer, so only the mean of many is a prediction. A state's shares are as our DFT code divides it among the atoms, and another division would give other shares.", "caution": "Some of these results are doubtful; see the notes after them.", "zero_of_the_shifts": "The blank only adds HfO₂ to HfO₂, which should shift nothing, yet its vacuum step lies 0.26 ± 0.05 V from that of the stack with no layer, for an unknown cause. So the zero of these shifts is unsure by about that much, and those from the blank were mostly more negative than the measured ones.", "threshold_shift_of_all_cells_V": {"mean": -0.441, "standard_error": 0.075, "cells": 128, "mean_from_the_stack_with_no_layer": -0.177}, "r2SCAN": {"vacuum_step_hafnia_less_silica_eV": 1.192, "slab_gap_eV": 2.639, "highest_filled_state_shares": {"Si": 0.0, "O": 0.96, "Hf": 0.04, "La": 0.0, "Tm": 0.0}, "lowest_empty_state_shares": {"Si": 0.22, "O": 0.62, "Hf": 0.01, "La": 0.14, "Tm": 0.01}, "threshold_shift_V": -2.792, "largest_force_left_eV_per_angstrom": 0.108, "dopants": {"La": {"effective_coordination_number": 5.14, "oxygen_bond_angstrom": 2.402, "share_of_its_oxygens_on_Si": 0.72, "share_of_its_oxygens_on_Hf": 0.33}, "Tm": {"effective_coordination_number": 4.64, "oxygen_bond_angstrom": 2.195, "share_of_its_oxygens_on_Si": 0.53, "share_of_its_oxygens_on_Hf": 0.53}}, "Si_O_Si_bridges": 39, "oxygens_on_one_Si": 18, "O_O_bonds": 0}, "structure_from_the_learned_potentials": {"cell_angstrom": [10.5, 10.5, 29.0], "elements": "Si Si Si Si O Si O O O O O O O O Si O Si O O O O Si Si O Si O Si Si O Si O Si O O Si O O Si Si O Si O O O Si O Si O O O O O O O O Si O O O Si O O O O O O Si O O O Si O O O O Hf Hf Hf O O Hf O Hf O Hf O O Hf O O Hf Hf O O Hf Hf O O Hf Hf O O O O Hf O O Hf O Hf O O Hf O O O O O O O Hf O O O O Hf Hf O O O O O Hf Hf O O O O O O O O Hf Hf La O O O O La O La O Tm O Tm O La Tm O O Tm O O", "tags": "10110101010010101001100110010000001010010001110011011111001011010101111012222222211112211112212111111122111221212121221211121121221112221212222211111111111111111111", "positions_angstrom": [[6.691, 5.496, 13.955], [0.029, 0.477, 6.05], [1.003, 3.491, 14.137], [1.339, 1.094, 9.687], [0.359, 4.674, 5.411], [9.463, 5.95, 10.149], [9.82, 3.483, 7.433], [0.336, 2.96, 12.701], [0.684, 6.24, 7.621], [3.328, 6.665, 15.419], [0.181, 1.954, 5.399], [3.672, 9.9, 7.702], [2.422, 7.762, 8.928], [10.15, 7.222, 5.422], [8.069, 1.352, 10.195], [7.643, 7.976, 5.5], [1.65, 6.331, 8.925], [6.54, 6.491, 7.298], [8.519, 3.264, 5.13], [6.586, 1.133, 10.704], [5.895, 0.191, 15.099], [5.299, 6.483, 8.31], [2.772, 0.63, 7.101], [1.547, 8.578, 16.737], [10.112, 3.021, 11.258], [7.267, 3.893, 7.352], [9.726, 9.904, 8.571], [2.862, 9.147, 17.52], [4.418, 3.445, 7.801], [9.18, 8.419, 5.926], [9.658, 9.838, 5.251], [4.358, 3.107, 6.231], [4.987, 6.878, 5.219], [2.139, 1.494, 8.329], [3.991, 4.192, 9.2], [1.559, 10.446, 6.259], [7.289, 3.959, 13.94], [0.732, 6.16, 5.991], [6.57, 6.749, 5.71], [5.079, 7.972, 8.938], [3.713, 6.039, 5.882], [9.44, 8.628, 7.546], [3.912, 6.239, 7.486], [8.142, 2.818, 9.402], [3.67, 8.805, 8.989], [2.167, 10.435, 18.206], [8.556, 4.02, 8.307], [9.779, 0.637, 7.495], [2.379, 2.628, 14.21], [1.323, 9.026, 12.173], [2.232, 6.563, 5.489], [0.537, 6.365, 10.11], [5.274, 5.297, 9.411], [10.428, 3.02, 15.197], [9.491, 4.476, 10.966], [2.577, 9.902, 11.729], [7.074, 5.351, 5.059], [8.817, 5.601, 8.63], [8.662, 7.006, 10.989], [9.993, 3.36, 5.822], [2.559, 4.992, 9.194], [0.42, 2.411, 10.004], [3.708, 4.437, 5.534], [0.606, 10.118, 9.402], [3.584, 1.677, 6.142], [3.953, 9.874, 16.44], [7.146, 3.866, 5.728], [4.159, 3.284, 10.493], [2.104, 0.847, 11.076], [8.564, 10.428, 9.59], [5.658, 9.846, 16.471], [5.812, 2.971, 5.497], [1.029, 5.759, 17.914], [0.769, 6.688, 23.888], [7.773, 6.688, 23.881], [4.272, 0.069, 22.41], [6.021, 2.734, 23.511], [7.772, 0.071, 22.412], [6.022, 4.204, 22.118], [9.524, 6.732, 21.925], [9.521, 2.733, 23.517], [3.682, 4.942, 17.483], [5.284, 3.593, 17.744], [0.65, 5.361, 20.292], [4.736, 6.695, 16.845], [6.023, 6.732, 21.925], [9.522, 4.204, 22.127], [7.947, 9.094, 18.556], [9.782, 9.835, 18.889], [4.269, 5.484, 20.198], [6.504, 2.279, 14.971], [7.772, 5.319, 22.408], [7.768, 3.881, 23.938], [4.327, 1.908, 18.416], [0.772, 5.321, 22.413], [9.085, 3.072, 16.78], [2.181, 3.204, 19.326], [5.868, 5.666, 15.368], [9.589, 5.443, 18.979], [2.662, 1.344, 19.683], [6.469, 8.195, 19.512], [0.821, 0.762, 20.314], [2.518, 1.484, 21.928], [2.521, 9.457, 22.127], [9.608, 1.35, 19.64], [8.732, 9.24, 16.582], [4.728, 2.864, 15.755], [0.77, 0.071, 22.414], [6.024, 1.481, 21.928], [6.156, 6.33, 19.876], [2.518, 6.735, 21.93], [3.688, 7.918, 18.13], [4.272, 5.32, 22.409], [1.418, 5.031, 14.236], [4.273, 6.686, 23.883], [8.951, 1.862, 11.547], [9.521, 9.456, 22.122], [4.272, 3.879, 23.936], [4.256, 0.263, 20.337], [6.022, 9.453, 22.121], [2.411, 5.106, 19.296], [7.79, 0.373, 20.049], [7.893, 5.463, 20.241], [0.771, 1.438, 23.888], [9.172, 5.088, 16.846], [0.02, 10.016, 16.958], [2.522, 2.733, 23.514], [5.517, 5.367, 12.809], [7.77, 9.13, 23.938], [0.768, 9.131, 23.939], [9.351, 3.335, 18.88], [10.117, 7.393, 15.035], [5.902, 1.21, 19.666], [2.52, 7.983, 23.515], [4.272, 9.128, 23.937], [0.772, 3.881, 23.941], [8.762, 7.235, 18.29], [7.772, 1.438, 23.887], [6.071, 5.635, 17.976], [4.271, 1.437, 23.882], [2.522, 4.206, 22.124], [9.521, 1.484, 21.931], [6.022, 7.982, 23.511], [9.521, 7.982, 23.511], [9.724, 8.019, 12.838], [7.748, 6.698, 13.919], [5.762, 1.906, 13.096], [8.439, 9.987, 13.058], [7.062, 3.12, 16.801], [3.81, 4.641, 14.392], [6.114, 8.276, 16.425], [6.173, 3.519, 11.455], [3.636, 9.408, 10.517], [1.243, 6.496, 15.974], [0.811, 0.222, 15.074], [9.694, 1.026, 13.854], [6.341, 10.478, 17.818], [6.121, 10.241, 12.576], [8.335, 7.017, 16.095], [10.081, 1.407, 17.547], [6.326, 3.062, 19.396], [2.92, 0.685, 14.813], [3.55, 10.251, 13.016], [8.363, 1.588, 15.276]]}, "structure_after_r2SCAN": {"cell_angstrom": [10.5, 10.5, 29.0], "elements": "Si Si Si Si O Si O O O O O O O O Si O Si O O O O Si Si O Si O Si Si O Si O Si O O Si O O Si Si O Si O O O Si O Si O O O O O O O O Si O O O Si O O O O O O Si O O O Si O O O O Hf Hf Hf O O Hf O Hf O Hf O O Hf O O Hf Hf O O Hf Hf O O Hf Hf O O O O Hf O O Hf O Hf O O Hf O O O O O O O Hf O O O O Hf Hf O O O O O Hf Hf O O O O O O O O Hf Hf La O O O O La O La O Tm O Tm O La Tm O O Tm O O", "tags": "10110101010010101001100110010000001010010001110011011111001011010101111012222222211112211112212111111122111221212121221211121121221112221212222211111111111111111111", "positions_angstrom": [[6.671, 5.644, 13.801], [0.029, 0.477, 6.05], [0.953, 3.68, 14.018], [1.325, 1.118, 9.681], [0.359, 4.674, 5.411], [9.448, 5.98, 10.13], [9.82, 3.483, 7.433], [0.304, 3.026, 12.619], [0.684, 6.24, 7.621], [3.299, 6.846, 15.232], [0.181, 1.954, 5.399], [3.672, 9.9, 7.702], [2.416, 7.775, 8.926], [10.15, 7.222, 5.422], [8.041, 1.345, 10.168], [7.643, 7.976, 5.5], [1.648, 6.345, 8.932], [6.54, 6.491, 7.298], [8.519, 3.264, 5.13], [6.558, 1.133, 10.648], [5.879, 0.364, 15.0], [5.299, 6.483, 8.31], [2.772, 0.63, 7.101], [1.54, 8.739, 16.608], [10.074, 3.05, 11.193], [7.267, 3.893, 7.352], [9.726, 9.904, 8.571], [2.85, 9.312, 17.393], [4.418, 3.445, 7.801], [9.18, 8.419, 5.926], [9.658, 9.838, 5.251], [4.358, 3.107, 6.231], [4.987, 6.878, 5.219], [2.139, 1.494, 8.329], [3.985, 4.194, 9.202], [1.559, 10.446, 6.259], [7.256, 4.097, 13.755], [0.732, 6.16, 5.991], [6.57, 6.749, 5.71], [5.068, 7.973, 8.93], [3.713, 6.039, 5.882], [9.44, 8.628, 7.546], [3.912, 6.239, 7.486], [8.134, 2.81, 9.37], [3.666, 8.819, 8.999], [2.164, 10.618, 18.051], [8.556, 4.02, 8.307], [9.779, 0.637, 7.495], [2.347, 2.86, 14.107], [1.348, 9.065, 12.127], [2.232, 6.563, 5.489], [0.53, 6.371, 10.108], [5.277, 5.291, 9.393], [10.389, 3.234, 15.092], [9.435, 4.5, 10.918], [2.589, 9.968, 11.731], [7.074, 5.351, 5.059], [8.817, 5.601, 8.63], [8.646, 7.069, 10.911], [9.993, 3.36, 5.822], [2.56, 5.012, 9.194], [0.396, 2.435, 9.95], [3.708, 4.437, 5.534], [0.605, 10.133, 9.392], [3.584, 1.677, 6.142], [3.966, 10.026, 16.338], [7.146, 3.866, 5.728], [4.141, 3.298, 10.49], [2.091, 0.9, 11.066], [8.554, 10.424, 9.568], [5.662, 10.0, 16.363], [5.812, 2.971, 5.497], [1.036, 5.935, 17.755], [0.804, 6.935, 23.704], [7.807, 6.934, 23.697], [4.307, 0.316, 22.226], [6.056, 2.98, 23.327], [7.806, 0.317, 22.228], [6.056, 4.451, 21.934], [9.559, 6.979, 21.741], [9.556, 2.98, 23.334], [3.666, 5.131, 17.277], [5.256, 3.788, 17.573], [0.679, 5.576, 20.125], [4.701, 6.871, 16.681], [6.058, 6.978, 21.741], [9.557, 4.451, 21.943], [7.982, 9.319, 18.456], [9.835, 10.035, 18.78], [4.297, 5.678, 20.0], [6.49, 2.437, 14.855], [7.807, 5.565, 22.224], [7.802, 4.128, 23.754], [4.347, 2.081, 18.208], [0.807, 5.567, 22.23], [9.064, 3.28, 16.676], [2.221, 3.417, 19.132], [5.817, 5.805, 15.191], [9.606, 5.658, 18.849], [2.683, 1.557, 19.518], [6.47, 8.389, 19.31], [0.857, 0.992, 20.137], [2.553, 1.731, 21.744], [2.555, 9.704, 21.943], [9.637, 1.576, 19.507], [8.728, 9.462, 16.491], [4.674, 3.006, 15.567], [0.804, 0.318, 22.23], [6.058, 1.728, 21.744], [6.168, 6.53, 19.699], [2.553, 6.982, 21.746], [3.666, 8.071, 17.996], [4.306, 5.566, 22.225], [1.331, 5.236, 14.015], [4.308, 6.932, 23.7], [8.932, 1.885, 11.498], [9.555, 9.702, 21.938], [4.307, 4.125, 23.752], [4.281, 0.487, 20.154], [6.057, 9.7, 21.937], [2.425, 5.321, 19.142], [7.812, 0.591, 19.882], [7.905, 5.67, 20.062], [0.806, 1.685, 23.705], [9.158, 5.292, 16.71], [0.038, 10.206, 16.874], [2.556, 2.979, 23.33], [5.522, 5.535, 12.624], [7.805, 9.376, 23.754], [0.803, 9.377, 23.755], [9.365, 3.549, 18.74], [10.062, 7.606, 14.946], [5.926, 1.438, 19.509], [2.555, 8.23, 23.331], [4.307, 9.374, 23.754], [0.806, 4.128, 23.757], [8.803, 7.455, 18.164], [7.806, 1.685, 23.704], [6.072, 5.858, 17.776], [4.306, 1.683, 23.699], [2.556, 4.452, 21.941], [9.556, 1.731, 21.747], [6.057, 8.228, 23.327], [9.555, 8.229, 23.327], [9.721, 8.105, 12.773], [7.736, 6.833, 13.799], [5.742, 2.017, 12.997], [8.444, 10.075, 12.99], [7.034, 3.343, 16.633], [3.767, 4.844, 14.205], [6.108, 8.437, 16.244], [6.204, 3.574, 11.417], [3.629, 9.451, 10.504], [1.212, 6.673, 15.826], [0.872, 0.452, 14.998], [9.706, 1.15, 13.801], [6.36, 10.656, 17.678], [6.104, 10.3, 12.593], [8.274, 7.211, 16.021], [10.072, 1.606, 17.408], [6.308, 3.296, 19.214], [2.991, 0.959, 14.786], [3.548, 10.37, 12.999], [8.342, 1.752, 15.166]]}, "notes_on_the_results": {"known_limit": "Where our DFT code holds a lanthanide's 4f shell in the core, it uses pslibrary's PAW files with an added f projector. That projector was set by agreement with VASP, so a repeat in VASP isn't wholly independent. "}, "run_times": ["melt and quench of 2 cells with the learned potential PET-MAD, 64 runs (164 atoms): 2,121 to 5,505 s each on 4 vCPUs (AMD EPYC, Intel Xeon).", "r²SCAN relaxation in our DFT code, 128 runs (164 atoms): 119 to 1,366 s each on 16 vCPUs (AMD EPYC, Intel Xeon).", "HSE06 single point in our DFT code, 4 runs (164 atoms): 464 to 1,400 s each on 16 vCPUs (AMD EPYC, Intel Xeon)."]}